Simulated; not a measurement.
{"formula": "Ca3V2Cu2P4", "space_group": "P-3m1", "property": "relaxed structure and formation energy", "method": {"name": "r²SCAN", "program": "dft", "known_error": "On magnetic metals in our tests, it missed measured formation enthalpies by 0.08 eV per atom and volumes by 2% on average. Its competing phases and elements may have used any of our builds. Put on one zero, their energies agreed within 0.13 meV per atom in nine of ten, but about one magnetic run in fifty ended in another state."}, "notes": ["A learned potential took the relaxation's first steps, and DFT finished it. No distortion of lower symmetry was looked for, except any that an order of spins or orbitals brings, so the crystal may be unstable against one.", "The hull is built from a list of measured and predicted phases of these elements, in the same method. Most of those were relaxed by a learned potential and then loosely by DFT, which in a few left the potential's cell as it was.", "In our tests the cohesive energies of 22 transition metals missed by 0.4 eV per atom on average, and a compound carries its elements' errors in proportion.", "The states at the Fermi level are averaged over about 0.1 eV.", "A label such as Ca1 counts that element's sites, in the structure's order.", "Our list of phases has no other structure of this formula, so none was compared."], "caution": "Some of these results are doubtful; see the notes after them.", "values": {"formation_energy_eV_per_atom": -0.976, "energy_above_hull_meV_per_atom": 54, "cohesive_energy_eV_per_atom": 4.33, "band_gap_eV": 0.0, "states_at_fermi_level_per_eV_per_atom": 0.32, "unenhanced_sommerfeld_coefficient_mJ_per_K2_per_mol_of_atoms": 0.74, "density_g_per_cm3": 3.88, "volume_Å3_per_atom": 18.42, "magnetic_order": "antiferromagnetic", "kind_of_order_is_decided_in_this_method": true, "net_moment_μB_per_formula_unit": 0.0, "dimensions_of_bonding": 3, "is_polar": false, "nearest_neighbours_Å": {"Cu–P": 2.28, "V–P": 2.43, "Ca–P": 2.93}, "neighbours": {"Ca1": "6 P at 3.03 Å [CaP₆ octahedron, angles 81 to 99°]", "Ca2": "6 P (3 at 2.93 and 3 at 3.05 Å) and 3 Cu at 3.03 Å [CaP₆ octahedron, angles 80 to 97°]", "V": "4 P at 2.43 Å and 3 V at 2.77 Å [VP₄ tetrahedron]", "Cu": "3 P at 2.28 Å [CuP₃ trigonal plane]", "P1": "3 Cu at 2.28 Å and 6 Ca (3 at 3.03 and 3 at 3.05 Å)", "P2": "4 V at 2.43 Å and 3 Ca at 2.93 Å"}, "shortest_distances_of_other_pairs_Å": {"Ca–V": 3.54, "Ca–Ca": 3.94, "Cu–Cu": 3.94}, "lowest_mixture_of_other_formulas": [{"formula": "CaCuP", "space_group": "P6_3/mmc", "share_of_atoms": 0.545, "formation_energy_eV_per_atom": -0.997, "structure_is_from": "the Materials Project"}, {"formula": "V12P7", "space_group": "P-6", "share_of_atoms": 0.216, "formation_energy_eV_per_atom": -0.916, "structure_is_from": "the Materials Project"}, {"formula": "Ca4P3", "space_group": "Pbam", "share_of_atoms": 0.159, "formation_energy_eV_per_atom": -1.341, "structure_is_by_analogy": true}, {"formula": "V4P3", "space_group": "Cmcm", "share_of_atoms": 0.08, "formation_energy_eV_per_atom": -0.933, "structure_is_from": "the Materials Project"}], "energy_above_that_mixture_meV_per_atom": 54}, "structure": {"cell": {"a": 3.944, "c": 15.04}, "sites": [["Ca", "1a", 0, 0, 0], ["Ca", "2c", 0, 0, 0.2679], ["V", "2d", "1/3", "2/3", 0.4477], ["Cu", "2d", "1/3", "2/3", 0.8653], ["P", "2d", "1/3", "2/3", 0.1328], ["P", "2d", "1/3", "2/3", 0.6096]], "relaxed_in": "r²SCAN", "before_relaxation": {"source": "a calculated one from the Open Quantum Materials Database", "space_group": "P-3m1", "cell": {"a": 3.933, "c": 14.953}, "sites": [["Ca", "1a", 0, 0, 0], ["Ca", "2c", 0, 0, 0.2702], ["V", "2d", "1/3", "2/3", 0.4493], ["Cu", "2d", "1/3", "2/3", 0.8651], ["P", "2d", "1/3", "2/3", 0.1329], ["P", "2d", "1/3", "2/3", 0.608]]}}, "notes_on_the_results": {"notes": ["Through its 6 P, Ca1 shares faces with 2 Ca, edges with 6 Ca and 6 Cu, and corners with 12 Ca (Ca–P–Ca 136°) and 6 Cu. Through its 6 P, Ca2 shares a face with 1 Ca, edges with 6 Ca, 3 V and 3 Cu, and corners with 6 Ca (Ca–P–Ca 136°), 6 V and 3 Cu. Through its 4 P, V shares edges with 3 Ca and 3 V, and corners with 6 Ca and 6 V (V–P–V 108°). Through its 3 P, Cu shares edges with 6 Ca, and corners with 6 Ca and 6 Cu (Cu–P–Cu 120°).", "The formation energy is relative to fcc Ca, bcc V, fcc Cu and black P (measured enthalpies usually start from red P or else from white P, which lies higher).", "Only some starts reach its moments, and DFT often gives such a metal moments that the real one lacks, so this one's may not be real."]}, "run_times": {"relaxation_and_ground_state": ["The learned potential PET-OMat, first guess at the structure, which DFT may not use (11 atoms): 8 s on 4 vCPUs (AMD EPYC).", "r²SCAN single point, 9 runs (11 atoms): from 10 s (300 k-points, light settings) to 31 s (300 k-points, spin-polarised, light settings) on 4 vCPUs (AMD EPYC), summing to 2.6 min.", "r²SCAN single point, 7 runs (22 atoms, spin-polarised): from 10 s to 51 s (both of those: 144 k-points, light settings) on 16 vCPUs (AMD EPYC), summing to 3.5 min.", "r²SCAN relaxation, 6 runs: from 10 s (11 atoms, 225 k-points, spin-polarised, 2 steps) to 23 s (22 atoms, 144 k-points, spin-polarised, 6 steps) on 16 vCPUs (AMD EPYC), summing to 80 s.", "r²SCAN single point with band energies (22 atoms, 338 k-points, bands at 121 k-points, spin-polarised): 77 s on 16 vCPUs (AMD EPYC).", "Together these used 1.8 vCPU-hours."]}}